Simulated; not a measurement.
{"what": "The least recoil energy that knocks Cl off a surface, as in sputtering and in the ion step of plasma atomic layer etching", "surface": "α-cristobalite SiO₂(101) with 4.9 Cl per nm²", "kick": "It's given to the Cl atom, along the outward normal.", "series": "Other records change the material, its ending, the modifier, its coverage, the kicked atoms or the angle.", "method": "Born–Oppenheimer molecular dynamics in plane-wave PAW DFT, with r²SCAN in VASP, a cutoff of 400 eV and no dipole correction. It has Γ alone, Gaussian smearing of 0.08 eV, whose free energy it follows, and the PAW files Cl, H, O and Si.", "search": "The kicked atoms are given one common velocity, and the rest start still, at 0 K. Velocity Verlet moves them on VASP's forces, with no thermostat and a time step that keeps each move under about 0.1 Å. As bonds stretch, the electrons are solved again from spin-polarised starts, and a lower state is taken. A trial near the threshold then goes back to about where that state became the lower. The energy that it still gains is added to the outward motion of the kicked atoms and their ligands. A trial ends once the leading atom has turned back, or has come clear, with whatever it carries, by 2.5 Å more than the covalent radii's sum and at least 4 Å, or by 0.8 Å less once it's over the whole slab and pulled by under 0.2 eV/Å. One that does neither in 1.6 ps or 700 steps, or that nears the slab's next image, counts as not leaving. One that is clear counts as leaving if it has energy to spare. That is its kinetic energy along the normal, less the binding that remains and the numerical drift of the total energy, of which a hot molecule, or one with atoms that weren't kicked, is charged only its rise's share. The binding comes from the slab and the fragment calculated apart, each neutral and as it stands. Kicks are tried until one that takes it off and one that doesn't lie within 6%. That assumes that a stronger kick never does less, which can fail where the atom runs into others or can take them with it. Where that seemed likely, a weaker kick was tried too.", "limits": "This is one site and one direction, and counts only the first flight. What leaves is taken to be neutral, and the electrons stay in their lowest state that was found. Their total spin is free to change, which a real flight may be too quick for, and would then cost more. There are no vibrations, which would spread the threshold, and no spin–orbit coupling, which would lower it for a heavy open-shell atom. It isn't the ion energy at which sputtering begins, since an ion passes on only part of its energy, and that has to be turned outwards.", "check_against_measurements": "Three thresholds in r²SCAN were checked against electron-beam damage. A threshold's largest part is the energy to free an atom, which was checked by 24 elements' cohesive energies, without zero-point or spin–orbit terms. In r²SCAN those are a mean of 0.36 eV (6%) off, and the differences between elements 0.51 eV (25%), of which 94% have the right sign. The three thresholds meet the marks that were set beforehand, and those differences miss theirs, of 20%. Neither check has a surface of this sort, so it's unchecked.", "slab": "Cl₈H₈O₅₆Si₃₂, over 163 Å². The slab was cut from the bulk crystal, with two sheets of tetrahedra. Its lowest layers are held at the bulk's places, and their cut bonds are capped with H. Its top was annealed with the learned potential PET-MAD-S 1.6, and r²SCAN+rVV10 then chose among several forms. Its lattice is r²SCAN+rVV10's, from our DFT code. Its free atoms were relaxed in r²SCAN in VASP, to a largest force of 0.03 eV/Å.", "threshold_in_r²SCAN": {"eV": 5.87, "between_eV": [5.609, 5.918], "found": "where the spare energy vanishes, by interpolation", "the_Cl_leaves_just_above_it_as": "Cl", "ratio_to_the_frozen_removal_energy": 1.17}, "the_kicked_atoms": {"about": "In r²SCAN, before the kick. Bonds are judged by distance, up to 1.25 times the covalent radii's sum, but none is counted between a compound's cations, and only one for an H on a non-metal. Bader's charges scatter by about 0.1 e between like atoms.", "kicked_mass_Da": 35.5, "depth_of_the_Cl_under_the_highest_atom_Å": 0.0, "bonds_to_the_rest_Å": {"Cl–Si": [2.01]}, "Bader_charges_e": {"the_kicked_Cl": -0.75, "mean_of_the_atoms_that_hold_it": {"Si": 3.17}}, "the_slab's_gap_on_these_k_points_eV": 6.9}, "frozen_removal_energy": {"about": "The energy to take the kicked atoms far away with every atom frozen, theirs and the slab's, as single points on the r²SCAN structure. The slab and the free atoms are each neutral, and each the lowest that a few starting spins led to. The other methods start from r²SCAN's electronic states, and only rVV10 has long-range dispersion. Nothing relaxes, so it's more than a desorption energy.", "eV": {"r²SCAN": 5.02, "r²SCAN+rVV10": 5.12, "PBEsol": 5.26, "RPBE": 4.69, "HSE06": 5.0}, "the_methods": "agree that it costs energy", "spread_eV": 0.58, "spread_%_of_r²SCAN's": 11.5, "moments_in_r²SCAN_μB": {"free Cl": 1, "the slab that is left": 1.0}}, "trials_in_r²SCAN": [{"kick_eV": 5.609, "outcome": "Cl comes clear, but would fall back", "after_fs": 149, "steps_calculated": 59, "highest_rise_Å": 2.62, "kinetic_energy_along_the_normal_eV": 0.0, "binding_that_remains_eV": 0.4, "spare_eV": -0.44, "gained_by_changes_of_spin_state_eV": 0.02, "drift_of_the_total_energy_%_of_the_kick": 0.8}, {"kick_eV": 5.918, "outcome": "Cl leaves", "after_fs": 115, "steps_calculated": 48, "highest_rise_Å": 2.94, "kinetic_energy_along_the_normal_eV": 0.27, "binding_that_remains_eV": 0.16, "spare_eV": 0.07, "gained_by_changes_of_spin_state_eV": 0.02, "drift_of_the_total_energy_%_of_the_kick": 0.7}, {"kick_eV": 6.243, "outcome": "Cl leaves", "after_fs": 98, "steps_calculated": 43, "highest_rise_Å": 3.02, "kinetic_energy_along_the_normal_eV": 0.65, "binding_that_remains_eV": 0.17, "spare_eV": 0.43, "gained_by_changes_of_spin_state_eV": 0.01, "drift_of_the_total_energy_%_of_the_kick": 0.8}, {"kick_eV": 7.322, "outcome": "Cl leaves", "after_fs": 71, "steps_calculated": 34, "highest_rise_Å": 3.0, "kinetic_energy_along_the_normal_eV": 1.88, "binding_that_remains_eV": 0.31, "spare_eV": 1.52, "gained_by_changes_of_spin_state_eV": 0.07, "drift_of_the_total_energy_%_of_the_kick": 0.7}], "the_slowest_flight_that_left": {"about": "In r²SCAN, after the kick of 5.918 eV. The rise, the kinetic energy and the pull are along the normal, for the centre of mass of the kicked atoms with any ligands that hung on them, less any that have broken away. Their moment is that within the PAW spheres, which hold only part of it.", "columns": ["fs", "rise_Å", "kinetic_energy_eV", "the_cell's_potential_energy_eV", "pull_back_eV_per_Å", "moment_μB"], "rows": [[9.56, 0.52, 4.67, 1.21, 3.44, 0.0], [21.3, 1.05, 2.91, 2.79, 3.06, 0.0], [36.59, 1.57, 1.51, 4.02, 2.32, 0.0], [54.59, 2.01, 0.84, 4.73, 1.13, 0.44], [84.59, 2.54, 0.41, 5.29, 0.53, 0.52]], "hardest_pull_eV_per_Å": 3.45, "at_a_rise_of_Å": 0.61, "as_Cl_comes_clear": {"angle_from_the_normal_deg": 31, "kinetic_energy_of_its_sideways_motion_eV": 0.1, "kinetic_energy_of_the_slab_eV": 0.46, "largest_move_of_an_atom_of_the_slab_Å": 0.3}}, "least_energy_of_a_particle_that_could_give_the_kick": {"about": "By the kinematics of one elastic head-on collision, from the r²SCAN threshold. They hold only for one direct hit from behind the atom, as by an electron that has crossed a thin foil, and aren't thresholds for a plasma's ions.", "an_ion_eV": {"He": 16.1, "Ne": 6.35, "Ar": 5.89, "Kr": 7.03, "Xe": 8.77}, "an_electron_keV": 87.4}, "tests_of_the_method": {"The frozen removal energy in r²SCAN on a shifted 2×2 mesh": {"eV": 5.02, "difference_eV": 0.0, "difference_%": 0.0}, "The whole search in PBEsol, on the slab relaxed in it at the same lattice": {"eV": 6.22, "difference_eV": 0.34, "difference_%": 5.9, "between_eV": [6.02, 6.351]}, "The whole search in RPBE, on the slab relaxed in it at the same lattice": {"eV": 5.45, "difference_eV": -0.42, "difference_%": -7.2, "between_eV": [5.409, 5.706]}}, "structure": {"about": "In Å, with atoms counted from 0.", "cell": [[12.857, 0.0, 0.0], [-2.052, 12.692, 0.0], [0.0, 0.0, 22.7]], "symbols": ["O", "O", "O", "O", "Si", "Si", "Si", "Si", "O", "O", "O", "O", "Si", "Si", "Si", "Si", "O", "O", "O", "O", "O", "O", "O", "O", "Si", "Si", "Si", "Si", "O", "O", "O", "O", "Si", "Si", "Si", "Si", "O", "O", "O", "O", "O", "O", "O", "O", "O", "O", "O", "O", "O", "O", "O", "O", "Si", "Si", "Si", "Si", "O", "O", "O", "O", "Si", "Si", "Si", "Si", "O", "O", "O", "O", "O", "O", "O", "O", "Si", "Si", "Si", "Si", "O", "O", "O", "O", "Si", "Si", "Si", "Si", "O", "O", "O", "O", "H", "H", "H", "H", "H", "H", "H", "H", "Cl", "Cl", "Cl", "Cl", "Cl", "Cl", "Cl", "Cl"], "positions": [[7.535, 10.621, 3.332], [5.86, 1.102, 3.332], [11.262, 7.448, 3.332], [2.133, 4.275, 3.332], [8.264, 12.061, 3.355], [6.589, 2.542, 3.355], [-0.866, 8.888, 3.355], [2.862, 5.715, 3.355], [9.266, 0.518, 3.774], [5.539, 3.691, 3.774], [10.942, 10.037, 3.774], [1.812, 6.864, 3.774], [3.929, 9.813, 3.843], [2.254, 0.294, 3.843], [7.656, 6.64, 3.843], [11.383, 3.467, 3.843], [5.402, 9.162, 3.898], [1.675, 12.335, 3.898], [9.129, 5.989, 3.898], [0.0, 2.816, 3.898], [4.058, 11.358, 4.29], [2.383, 1.84, 4.29], [7.785, 8.186, 4.29], [11.512, 5.013, 4.29], [6.907, 9.536, 4.345], [5.232, 0.017, 4.345], [10.634, 6.363, 4.345], [1.505, 3.19, 4.345], [9.48, 12.096, 4.414], [7.806, 2.577, 4.414], [0.351, 8.923, 4.414], [4.078, 5.75, 4.414], [9.104, 1.719, 4.848], [5.377, 4.892, 4.848], [10.779, 11.238, 4.849], [1.649, 8.065, 4.848], [2.952, 9.02, 4.863], [-0.775, 12.193, 4.863], [6.679, 5.847, 4.863], [10.406, 2.674, 4.863], [6.923, 10.143, 5.847], [5.248, 0.624, 5.848], [10.651, 6.971, 5.847], [1.52, 3.798, 5.847], [8.923, 1.129, 6.341], [5.195, 4.303, 6.341], [10.598, 10.651, 6.342], [1.468, 7.477, 6.342], [5.699, 8.489, 7.458], [1.973, 11.66, 7.458], [9.425, 5.316, 7.456], [0.297, 2.141, 7.455], [6.445, 9.914, 7.372], [4.771, 0.394, 7.372], [10.172, 6.741, 7.372], [1.042, 3.567, 7.371], [5.424, 11.08, 7.815], [3.748, 1.559, 7.815], [9.15, 7.906, 7.814], [0.02, 4.732, 7.815], [9.573, 1.288, 7.815], [5.845, 4.46, 7.815], [-1.609, 10.807, 7.817], [2.118, 7.633, 7.816], [11.042, 0.623, 7.851], [7.315, 3.796, 7.85], [-0.139, 10.143, 7.85], [3.588, 6.969, 7.85], [2.266, 9.187, 8.228], [-1.462, 12.36, 8.229], [5.993, 6.015, 8.226], [9.721, 2.842, 8.224], [5.072, 7.326, 8.374], [1.345, 10.499, 8.375], [8.8, 4.153, 8.373], [12.527, 0.981, 8.375], [7.701, 9.976, 8.384], [6.026, 0.458, 8.386], [11.427, 6.802, 8.385], [2.297, 3.629, 8.385], [5.254, 12.296, 8.866], [3.579, 2.776, 8.865], [8.981, 9.123, 8.866], [-0.149, 5.949, 8.866], [8.617, 0.539, 8.872], [4.889, 3.711, 8.872], [10.292, 10.056, 8.873], [1.162, 6.883, 8.872], [8.755, 12.333, 2.0], [7.08, 2.814, 2.0], [-0.375, 9.16, 2.0], [3.353, 5.987, 2.0], [3.405, 9.703, 2.474], [1.73, 0.184, 2.474], [7.132, 6.53, 2.474], [10.859, 3.357, 2.474], [5.009, 7.896, 10.31], [1.281, 11.07, 10.311], [8.737, 4.724, 10.309], [12.463, 1.556, 10.309], [4.976, 11.623, 10.742], [3.301, 2.103, 10.741], [8.701, 8.45, 10.741], [-0.427, 5.277, 10.742]], "held_atoms": [0, 1, 2, 3, 4, 5, 6, 7, 8, 9, 10, 11, 12, 13, 14, 15, 16, 17, 18, 19, 20, 21, 22, 23, 24, 25, 26, 27, 28, 29, 30, 31, 88, 89, 90, 91, 92, 93, 94, 95], "kicked_atoms": [103], "direction_of_the_kick": [0, 0, 1], "moves_of_over_0.2_Å_by_the_end_of_the_trial_at_5.918_eV": {"O 59": [0.03, -0.14, 0.27], "Si 83": [-0.01, -0.09, 0.19], "Cl 103": [0.26, 0.63, 2.94]}}, "run_times": ["r²SCAN relaxation in VASP (104 atoms): 567 s on 32 vCPUs (AMD EPYC).", "single point in VASP (r²SCAN), 8 runs (103 to 104 atoms): 158 to 431 s each on 32 vCPUs (AMD EPYC, Intel Xeon).", "single points of a free atom or molecule in VASP, in several spin states (r²SCAN) (1 atoms): 31 s on 16 vCPUs (AMD EPYC).", "a leg of a r²SCAN trajectory in VASP, 5 runs (104 atoms): 723 to 4,676 s each on 32 vCPUs (AMD EPYC, Intel Xeon).", "PBEsol relaxation in VASP (104 atoms): 185 s on 32 vCPUs (Intel Xeon).", "a leg of a PBEsol trajectory in VASP, 2 runs (104 atoms): 1,448 to 1,678 s each on 32 vCPUs (AMD EPYC).", "single point in VASP (PBEsol), 2 runs (103 atoms): 117 to 169 s each on 32 vCPUs (AMD EPYC).", "single points of a free atom or molecule in VASP, in several spin states (PBEsol) (1 atoms): 23 s on 16 vCPUs (Intel Xeon).", "RPBE relaxation in VASP (104 atoms): 272 s on 32 vCPUs (AMD EPYC).", "a leg of a RPBE trajectory in VASP, 3 runs (104 atoms): 737 to 1,671 s each on 32 vCPUs (AMD EPYC).", "single point in VASP (RPBE), 3 runs (103 atoms): 173 to 213 s each on 32 vCPUs (AMD EPYC).", "single points of a free atom or molecule in VASP, in several spin states (RPBE) (1 atoms): 14 s on 16 vCPUs (Intel Xeon).", "single points in VASP (r²SCAN, r²SCAN+rVV10, PBEsol, RPBE), 2 runs (103 to 104 atoms): 110 to 316 s each on 32 vCPUs (AMD EPYC).", "single points of a free atom or molecule in VASP, in several spin states (r²SCAN, r²SCAN+rVV10, PBEsol, RPBE) (1 atoms): 41 s on 16 vCPUs (AMD EPYC).", "r²SCAN single point in VASP, with Bader's charges by critic2 (104 atoms): 224 s on 32 vCPUs (Intel Xeon).", "single points in VASP (r²SCAN, HSE06), 2 runs (103 to 104 atoms): 643 to 938 s each on 32 vCPUs (AMD EPYC).", "single points of a free atom or molecule in VASP, in several spin states (r²SCAN, HSE06) (1 atoms): 42 s on 16 vCPUs (Intel Xeon)."]}